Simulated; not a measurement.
{"formula": "HfZrPt", "space_group": "P4/mmm", "property": "Bader charges", "method": {"name": "r²SCAN, with Bader's analysis of the density", "program": "our DFT code", "known_error": "In our tests on over 100 crystals, our DFT code's and VASP's mean charges of an element differed by 0.01 e in the median, and by about 0.3 e at most, in perchlorates, where our DFT code's match a calculation with all the electrons."}, "notes": ["Sites are numbered by element in the order of the structure's list, and are given only where an element's atoms differ by 0.05 e or more.", "A Bader charge is not an oxidation state: in a salt it's usually smaller, and in an alloy it also counts how the atoms share the space.", "Our own script averages the atoms' charges, and gives any maximum of the density on a bond between two like atoms of a non-metal or metalloid to those atoms.", "Electrons between the atoms, as in an electride, count as an atom's unless the density has a maximum there.", "The values leave out spin–orbit coupling."], "caution": "Some of these results are doubtful; see the notes after them.", "structure": {"cell": {"a": 3.341, "c": 10.529}, "sites": [["Hf", "2g", 0, 0, 0.3455], ["Zr", "2h", 0.5, 0.5, 0.1584], ["Pt", "1a", 0, 0, 0], ["Pt", "1d", 0.5, 0.5, 0.5]], "relaxed_in": "r²SCAN", "starting_structure": "a calculated one from the Open Quantum Materials Database"}, "values": {"mean_charges_e": {"Hf": null, "Zr": null, "Pt": -1.83}, "charges_of_unlike_sites_e": {"Pt1": -1.78, "Pt2": -1.89}, "mean_basin_volumes_Å3": {"Hf": 17.0, "Zr": 16.0, "Pt": 24.7}, "electrons_outside_the_atoms_per_formula_unit": null}, "ground_state": {"method": "r²SCAN", "program": "our DFT code", "energy_above_hull_meV_per_atom": 50, "magnetic_order": "none"}, "notes_on_the_results": {"notes": ["The density has maxima away from the nuclei, whose 0.21 electrons per formula unit belong to no atom.", "Some are so faint that a small change of the density could remove them. Hf has +0.94 e with them and about +0.84 without and Zr has +1.10 e with them and about +1.00 without, so these charges are not settled.", "The remaining notes are on the crystal's structure and ground state.", "The crystal lies 50 meV per atom above another structure of this formula, one built by analogy with a form of HfZrP, in space group Pnma."]}, "run_times": {"this_property": ["Our DFT code, r²SCAN single point with Bader charges (6 atoms, 726 k-points): 40 s on 4 vCPUs (Intel Xeon)."]}}